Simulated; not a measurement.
{"material": "amorphous Al₀.₆Y₀.₄O₁.₅ on GaAs", "family": "amorphous insulators on silicon, germanium and other cubic channels", "design": {"channel": "GaAs", "host": "Al", "guest": "Y", "share": 0.4, "nitrogen": 0}, "what": "one periodic stack of amorphous Al₀.₆Y₀.₄O₁.₅ and GaAs(001), with two interfaces", "formula": "Al35Ga48Y23As40O99", "method": "A stack is periodic, with two abrupt interfaces on GaAs(001), and has no native oxide, interlayer, hydrogen or fixed charge. Both of the channel's faces end in Ga. The insulator has just enough extra anions to take the electrons of the faces' cut bonds. The insulator was melted and quenched between the faces by the learned potential PET-MAD, with every mass set to 25 u, under restraints that keep the channel whole, its back bonds free of anions, the anions apart and the film unpolarised. Then r²SCAN relaxed it for up to about eight steps at one k-point, with the channel's inner planes held, and lined up the two sides by the potentials at their atoms. The insulator's edges are medians over 6 cells of the glass alone, which PET-MAD quenched and r²SCAN relaxed. They are from PBE0 with 1/ε∞ of exact exchange, in one snapshot of PET-MAD's zero-point and 300 K vibrations. The channel's edges are HSE06's at r²SCAN's lattice, with the valence edge raised as spin–orbit coupling raises r²SCAN's. The code is our DFT code, but for the channel's lattice and spin–orbit shift and the glass's ε∞, which are VASP's.", "check_against_measurements": {"summary": "This method failed its check, against internal photoemission from one group on 12 channels and photoemission from seven groups on silicon. Between channels, a change in the insulator's conduction edge over the channel's valence edge was 0.68 eV off (root mean square), where 0.5 was allowed and predicting no change gives 0.70. A change of insulator was 0.69 eV off for electrons, against 0.64, and 0.87 for holes, against 0.92. Without silica, both were about twice as far off as predicting no change. Against internal photoemission, the conduction edges of insulators other than silica lay 0.5 eV too low on silicon, on average, and 0.5 eV too high on germanium. Barriers for holes were 0.7 eV too high on average, and Al₂O₃'s and HfO₂'s on silicon 0.9 to 2.3 eV too high. Nine of the alloy channels weren't compared, SiGe among them. The channel's gap, which the barrier for electrons subtracts, is unchecked, as are the density, the permittivity and the bonds.", "properties": {}}, "caveats": ["The potential feels no long-range field, and it sets where the ions near the interface end up, and so the interface's dipole. Melting eight pairs again in r²SCAN moved their mean barriers by up to 0.7 eV, and the standard errors leave that out.", "A stack has a gap if r²SCAN gives it over 0.3 eV at its one k-point. The others are averaged in, and the mean is unsound if they are the majority.", "By our own rule, a cell is partly crystallised if its cations' strongest Bragg peak is over half a perfect crystal's. Glassy ones have 0.15 to 0.4 of it, and some lie between.", "The hybrid's gaps of these glasses can miss those of real films by about 2 eV either way. Silica's is 9.9 eV against a measured 8.9 (Afanas'ev and Stesmans, 2000)."], "against_photoemission": "This very pair wasn't compared. In the check's Al₂O₃ on GaAs, the insulator's conduction edge over the channel's valence edge is 0.12 eV below one group's measured value, and the barrier for holes is 1.19 eV above what follows from that group's gap of the insulator. This design may miss by another amount.", "this_stack": {"electron_barrier_ev": 2.236, "hole_barrier_ev": 3.167, "r2scan_gap_at_one_k_point_ev": 1.702}, "mean_of_all_stacks": {"electron_barrier_ev": 2.099, "hole_barrier_ev": 3.305, "percent_with_a_gap": 100.0}, "partly_crystallised": false, "strongest_bragg_peak_of_the_cations": 0.19, "mean_atom_of_the_channel_faces": {"bonds_to_insulator_anions": 2.0, "bonds_to_insulator_cations": 0.125, "bonds_along_the_face": 0.0, "share_with_under_four_bonds": 0.0}, "largest_force_left_ev_angstrom": 0.101, "quench_ps": 14.1, "structure_from_learned_potential": {"lattice_angstrom": [[11.336, 0.0, 0.0], [0.0, 11.336, 0.0], [0.0, 0.0, 32.244]], "sites_fractional": [["Ga", 0.9823, 0.9778, 0.4488], ["Ga", 0.2753, 0.2712, 0.4386], ["Ga", 0.0131, 0.5129, 0.4336], ["Ga", 0.2266, 0.7361, 0.4354], ["Ga", 0.5188, 0.0262, 0.4363], ["Ga", 0.7298, 0.2258, 0.4528], ["Ga", 0.4718, 0.4817, 0.4479], ["Ga", 0.7516, 0.7797, 0.4402], ["As", 0.1333, 0.3774, 0.3942], ["As", 0.3772, 0.1317, 0.3936], ["As", 0.1215, 0.8857, 0.3969], ["As", 0.3781, 0.6251, 0.3975], ["As", 0.6281, 0.3775, 0.4052], ["As", 0.8754, 0.1267, 0.4042], ["As", 0.6256, 0.8857, 0.3933], ["As", 0.8646, 0.6304, 0.3977], ["Ga", 0.0, 0.2488, 0.3543], ["Ga", 0.2503, 0.0033, 0.3514], ["Ga", 0.9969, 0.751, 0.3532], ["Ga", 0.2538, 0.5033, 0.3507], ["Ga", 0.5083, 0.2591, 0.3534], ["Ga", 0.7589, 0.0082, 0.3524], ["Ga", 0.5002, 0.7508, 0.3517], ["Ga", 0.7462, 0.4994, 0.3545], ["As", 0.125, 0.125, 0.3076], ["As", 0.375, 0.375, 0.3076], ["As", 0.125, 0.625, 0.3076], ["As", 0.375, 0.875, 0.3076], ["As", 0.625, 0.125, 0.3076], ["As", 0.875, 0.375, 0.3076], ["As", 0.625, 0.625, 0.3076], ["As", 0.875, 0.875, 0.3076], ["Ga", 0.0, 0.0, 0.2637], ["Ga", 0.25, 0.25, 0.2637], ["Ga", 0.0, 0.5, 0.2637], ["Ga", 0.25, 0.75, 0.2637], ["Ga", 0.5, 0.0, 0.2637], ["Ga", 0.75, 0.25, 0.2637], ["Ga", 0.5, 0.5, 0.2637], ["Ga", 0.75, 0.75, 0.2637], ["As", 0.125, 0.375, 0.2197], ["As", 0.375, 0.125, 0.2197], ["As", 0.125, 0.875, 0.2197], ["As", 0.375, 0.625, 0.2197], ["As", 0.625, 0.375, 0.2197], ["As", 0.875, 0.125, 0.2197], ["As", 0.625, 0.875, 0.2197], ["As", 0.875, 0.625, 0.2197], ["Ga", 0.0, 0.25, 0.1758], ["Ga", 0.25, 0.0, 0.1758], ["Ga", 0.0, 0.75, 0.1758], ["Ga", 0.25, 0.5, 0.1758], ["Ga", 0.5, 0.25, 0.1758], ["Ga", 0.75, 0.0, 0.1758], ["Ga", 0.5, 0.75, 0.1758], ["Ga", 0.75, 0.5, 0.1758], ["As", 0.125, 0.125, 0.1318], ["As", 0.375, 0.375, 0.1318], ["As", 0.125, 0.625, 0.1318], ["As", 0.375, 0.875, 0.1318], ["As", 0.625, 0.125, 0.1318], ["As", 0.875, 0.375, 0.1318], ["As", 0.625, 0.625, 0.1318], ["As", 0.875, 0.875, 0.1318], ["Ga", 0.0051, 0.0004, 0.0872], ["Ga", 0.2556, 0.2458, 0.0884], ["Ga", 0.0009, 0.5015, 0.09], ["Ga", 0.252, 0.7519, 0.0866], ["Ga", 0.5036, 0.0014, 0.0887], ["Ga", 0.7491, 0.2499, 0.0868], ["Ga", 0.4995, 0.5058, 0.0868], ["Ga", 0.7491, 0.7487, 0.0887], ["As", 0.1399, 0.387, 0.0493], ["As", 0.395, 0.1352, 0.0435], ["As", 0.1467, 0.8924, 0.0423], ["As", 0.3828, 0.6374, 0.0392], ["As", 0.6273, 0.3836, 0.0431], ["As", 0.8836, 0.1306, 0.0435], ["As", 0.632, 0.8817, 0.0452], ["As", 0.8778, 0.6251, 0.0456], ["Ga", 0.0049, 0.2799, 0.008], ["Ga", 0.2875, 0.021, 0.9941], ["Ga", 0.0016, 0.7664, 0.0111], ["Ga", 0.2774, 0.4859, 0.0009], ["Ga", 0.4936, 0.2825, 0.996], ["Ga", 0.7817, 0.9809, 0.0025], ["Ga", 0.4944, 0.7884, 0.9975], ["Ga", 0.7698, 0.4877, 0.0004], ["O", 0.0621, 0.1321, 0.6469], ["O", 0.8075, 0.9863, 0.6615], ["Al", 0.3731, 0.0398, 0.6908], ["O", 0.1527, 0.1758, 0.7938], ["O", 0.7018, 0.0084, 0.9528], ["Al", 0.6813, 0.1435, 0.9283], ["Al", 0.8678, 0.4809, 0.5148], ["Al", 0.2595, 0.0787, 0.7742], ["O", 0.9152, 0.4131, 0.8925], ["O", 0.9845, 0.8515, 0.6375], ["Y", 0.8543, 0.8433, 0.7146], ["Al", 0.6109, 0.6061, 0.926], ["Al", 0.5344, 0.9395, 0.7474], ["Al", 0.084, 0.9807, 0.6521], ["Al", 0.0741, 0.7598, 0.6046], ["O", 0.4377, 0.7332, 0.6434], ["O", 0.5922, 0.7399, 0.9556], ["Y", 0.6109, 0.2104, 0.7484], ["O", 0.1388, 0.1906, 0.8793], ["O", 0.4023, 0.0909, 0.6382], ["Al", 0.2214, 0.2771, 0.7093], ["O", 0.4462, 0.7822, 0.5626], ["Y", 0.9245, 0.5278, 0.7794], ["O", 0.7641, 0.4023, 0.7928], ["Y", 0.6366, 0.6274, 0.7308], ["O", 0.7089, 0.8592, 0.8349], ["Y", 0.3513, 0.9074, 0.604], ["Al", 0.9137, 0.3201, 0.9348], ["O", 0.1483, 0.977, 0.5961], ["O", 0.2861, 0.7301, 0.9168], ["Al", 0.7611, 0.9844, 0.8044], ["O", 0.248, 0.1192, 0.9514], ["O", 0.4583, 0.8674, 0.7896], ["O", 0.7823, 0.7794, 0.5957], ["Y", 0.6965, 0.3801, 0.6505], ["O", 0.6156, 0.1235, 0.5782], ["Y", 0.8254, 0.2097, 0.5661], ["Y", 0.3523, 0.3166, 0.8083], ["Al", 0.3984, 0.6689, 0.8813], ["O", 0.8563, 0.252, 0.6509], ["O", 0.5733, 0.2505, 0.9459], ["Y", 0.682, 0.8545, 0.9062], ["O", 0.7881, 0.2382, 0.5047], ["Al", 0.7183, 0.699, 0.8307], ["O", 0.2262, 0.9287, 0.7679], ["O", 0.1939, 0.399, 0.8439], ["Y", 0.1025, 0.3165, 0.52], ["Y", 0.9575, 0.143, 0.7649], ["Al", 0.5608, 0.0875, 0.6275], ["O", 0.8666, 0.9472, 0.7675], ["Y", 0.8157, 0.2878, 0.8486], ["O", 0.3455, 0.0599, 0.5529], ["Al", 0.6213, 0.4509, 0.5543], ["O", 0.6341, 0.3755, 0.8641], ["Al", 0.0116, 0.2703, 0.6633], ["O", 0.036, 0.9452, 0.7072], ["O", 0.0608, 0.9899, 0.4998], ["O", 0.3613, 0.5469, 0.5784], ["O", 0.2441, 0.299, 0.6562], ["O", 0.4417, 0.9531, 0.4792], ["O", 0.3096, 0.9857, 0.8846], ["O", 0.38, 0.1258, 0.8041], ["Al", 0.3606, 0.46, 0.5286], ["O", 0.2245, 0.7451, 0.7137], ["O", 0.8778, 0.9937, 0.5715], ["O", 0.8715, 0.8691, 0.4656], ["O", 0.3192, 0.3731, 0.738], ["O", 0.0391, 0.1644, 0.5587], ["O", 0.3745, 0.3647, 0.4706], ["O", 0.8182, 0.5373, 0.6299], ["Y", 0.2362, 0.3191, 0.9226], ["Al", 0.1773, 0.8917, 0.7179], ["O", 0.8335, 0.1135, 0.8215], ["Y", 0.2219, 0.461, 0.6172], ["Y", 0.326, 0.7346, 0.7742], ["O", 0.2055, 0.4896, 0.519], ["O", 0.5959, 0.1246, 0.8817], ["Al", 0.2983, 0.6977, 0.6683], ["O", 0.0361, 0.8174, 0.555], ["Al", 0.1824, 0.0601, 0.9049], ["O", 0.0817, 0.9558, 0.9191], ["O", 0.4758, 0.5621, 0.9075], ["O", 0.8128, 0.2137, 0.9178], ["O", 0.3904, 0.2958, 0.8783], ["O", 0.4517, 0.5678, 0.4973], ["O", 0.0611, 0.2749, 0.716], ["Y", 0.5023, 0.1773, 0.5296], ["O", 0.0479, 0.7239, 0.9555], ["O", 0.6375, 0.1838, 0.6637], ["O", 0.7942, 0.1712, 0.7283], ["O", 0.6214, 0.037, 0.7864], ["O", 0.7341, 0.5391, 0.9488], ["O", 0.6014, 0.583, 0.5908], ["O", 0.6425, 0.8419, 0.7246], ["Al", 0.5533, 0.8254, 0.6718], ["O", 0.9741, 0.3116, 0.8101], ["O", 0.3149, 0.5424, 0.6714], ["O", 0.7173, 0.4922, 0.5162], ["O", 0.6238, 0.6025, 0.8031], ["Al", 0.1602, 0.645, 0.9282], ["O", 0.8311, 0.6547, 0.7383], ["O", 0.0905, 0.6076, 0.8819], ["O", 0.3138, 0.631, 0.8372], ["O", 0.3877, 0.8998, 0.9697], ["O", 0.0534, 0.2741, 0.9534], ["Y", 0.1182, 0.6565, 0.5189], ["O", 0.2195, 0.7534, 0.6243], ["Y", 0.2584, 0.0014, 0.4949], ["O", 0.5664, 0.9341, 0.6338], ["O", 0.4381, 0.6146, 0.7401], ["O", 0.0362, 0.4027, 0.6369], ["Al", 0.629, 0.4466, 0.8139], ["O", 0.4729, 0.8177, 0.8838], ["O", 0.5633, 0.4476, 0.699], ["Al", 0.4599, 0.655, 0.5938], ["Al", 0.5364, 0.2785, 0.8902], ["Al", 0.7199, 0.6542, 0.6189], ["Al", 0.9503, 0.4919, 0.6046], ["O", 0.93, 0.4037, 0.5594], ["Al", 0.9779, 0.8617, 0.9355], ["Al", 0.1696, 0.5569, 0.8375], ["O", 0.263, 0.7874, 0.4901], ["Y", 0.2241, 0.1675, 0.6041], ["Y", 0.4754, 0.7631, 0.4976], ["O", 0.8586, 0.6325, 0.8301], ["O", 0.9226, 0.6271, 0.5191], ["Al", 0.4076, 0.4829, 0.7116], ["Y", 0.8395, 0.7917, 0.5282], ["O", 0.8777, 0.3729, 0.9859], ["O", 0.9675, 0.421, 0.4779], ["O", 0.1064, 0.6365, 0.4522], ["O", 0.1998, 0.5119, 0.9516], ["O", 0.6718, 0.7625, 0.4903], ["O", 0.1031, 0.5852, 0.7909], ["Al", 0.0326, 0.0012, 0.5553], ["O", 0.6928, 0.351, 0.5882], ["O", 0.2746, 0.1328, 0.7228], ["O", 0.2371, 0.9586, 0.6714], ["O", 0.5278, 0.353, 0.7887], ["O", 0.4908, 0.3695, 0.5427], ["Y", 0.4763, 0.9966, 0.8392], ["O", 0.2091, 0.1879, 0.4815], ["O", 0.8644, 0.8054, 0.9068], ["O", 0.3609, 0.3597, 0.9783], ["O", 0.2471, 0.3228, 0.5686], ["Y", 0.8893, 0.6055, 0.8954], ["Al", 0.3549, 0.8701, 0.9163], ["Al", 0.7822, 0.1332, 0.6757], ["O", 0.5937, 0.1398, 0.4684], ["Al", 0.8472, 0.9092, 0.6159], ["O", 0.4323, 0.8876, 0.7043], ["O", 0.6601, 0.7035, 0.6657], ["O", 0.6886, 0.6674, 0.8837], ["Al", 0.1044, 0.2708, 0.8341], ["O", 0.9066, 0.8851, 0.9854], ["O", 0.4978, 0.082, 0.7231], ["O", 0.0576, 0.6045, 0.5964]]}, "structure_after_r2scan": {"lattice_angstrom": [[11.336, 0.0, 0.0], [0.0, 11.336, 0.0], [0.0, 0.0, 32.244]], "sites_fractional": [["Ga", 0.9719, 0.9627, 0.4473], ["Ga", 0.2663, 0.2602, 0.437], ["Ga", 0.0031, 0.5013, 0.4329], ["Ga", 0.2174, 0.7246, 0.4343], ["Ga", 0.5107, 0.0192, 0.4356], ["Ga", 0.7228, 0.2168, 0.4522], ["Ga", 0.4658, 0.4742, 0.4454], ["Ga", 0.7417, 0.7687, 0.4373], ["As", 0.1272, 0.3706, 0.3932], ["As", 0.3734, 0.1265, 0.392], ["As", 0.1169, 0.8787, 0.396], ["As", 0.3734, 0.6202, 0.3963], ["As", 0.6244, 0.3716, 0.4044], ["As", 0.8698, 0.1187, 0.4036], ["As", 0.6196, 0.8821, 0.392], ["As", 0.8597, 0.6236, 0.3963], ["Ga", 0.9946, 0.2431, 0.3541], ["Ga", 0.2465, 0.9985, 0.3513], ["Ga", 0.9929, 0.7458, 0.3528], ["Ga", 0.249, 0.4982, 0.3506], ["Ga", 0.5055, 0.2556, 0.3532], ["Ga", 0.7553, 0.0047, 0.352], ["Ga", 0.4959, 0.7471, 0.3515], ["Ga", 0.7419, 0.4938, 0.3538], ["As", 0.125, 0.125, 0.3076], ["As", 0.375, 0.375, 0.3076], ["As", 0.125, 0.625, 0.3076], ["As", 0.375, 0.875, 0.3076], ["As", 0.625, 0.125, 0.3076], ["As", 0.875, 0.375, 0.3076], ["As", 0.625, 0.625, 0.3076], ["As", 0.875, 0.875, 0.3076], ["Ga", 0.0, 0.0, 0.2637], ["Ga", 0.25, 0.25, 0.2637], ["Ga", 0.0, 0.5, 0.2637], ["Ga", 0.25, 0.75, 0.2637], ["Ga", 0.5, 0.0, 0.2637], ["Ga", 0.75, 0.25, 0.2637], ["Ga", 0.5, 0.5, 0.2637], ["Ga", 0.75, 0.75, 0.2637], ["As", 0.125, 0.375, 0.2197], ["As", 0.375, 0.125, 0.2197], ["As", 0.125, 0.875, 0.2197], ["As", 0.375, 0.625, 0.2197], ["As", 0.625, 0.375, 0.2197], ["As", 0.875, 0.125, 0.2197], ["As", 0.625, 0.875, 0.2197], ["As", 0.875, 0.625, 0.2197], ["Ga", 0.0, 0.25, 0.1758], ["Ga", 0.25, 0.0, 0.1758], ["Ga", 0.0, 0.75, 0.1758], ["Ga", 0.25, 0.5, 0.1758], ["Ga", 0.5, 0.25, 0.1758], ["Ga", 0.75, 0.0, 0.1758], ["Ga", 0.5, 0.75, 0.1758], ["Ga", 0.75, 0.5, 0.1758], ["As", 0.125, 0.125, 0.1318], ["As", 0.375, 0.375, 0.1318], ["As", 0.125, 0.625, 0.1318], ["As", 0.375, 0.875, 0.1318], ["As", 0.625, 0.125, 0.1318], ["As", 0.875, 0.375, 0.1318], ["As", 0.625, 0.625, 0.1318], ["As", 0.875, 0.875, 0.1318], ["Ga", 0.0044, 0.9994, 0.0868], ["Ga", 0.255, 0.2452, 0.0879], ["Ga", 0.0011, 0.5005, 0.0893], ["Ga", 0.252, 0.7502, 0.0862], ["Ga", 0.5035, 0.0003, 0.0881], ["Ga", 0.7492, 0.2482, 0.0866], ["Ga", 0.4992, 0.5038, 0.0864], ["Ga", 0.7491, 0.7473, 0.0882], ["As", 0.136, 0.382, 0.0474], ["As", 0.3896, 0.1289, 0.042], ["As", 0.1427, 0.8872, 0.0412], ["As", 0.3785, 0.6303, 0.0382], ["As", 0.6224, 0.377, 0.0421], ["As", 0.8794, 0.1251, 0.0421], ["As", 0.6278, 0.8762, 0.0441], ["As", 0.8735, 0.6193, 0.0443], ["Ga", 0.9994, 0.2746, 0.0061], ["Ga", 0.2813, 0.0111, 0.9928], ["Ga", 0.9974, 0.7603, 0.0098], ["Ga", 0.2732, 0.4775, 0.9984], ["Ga", 0.4878, 0.2733, 0.9946], ["Ga", 0.7773, 0.9731, 0.001], ["Ga", 0.4888, 0.7805, 0.9966], ["Ga", 0.7643, 0.4801, 0.999], ["O", 0.0389, 0.106, 0.6451], ["O", 0.7859, 0.9627, 0.6585], ["Al", 0.3527, 0.0155, 0.6891], ["O", 0.1347, 0.155, 0.792], ["O", 0.6955, 0.9948, 0.9511], ["Al", 0.6715, 0.1291, 0.9266], ["Al", 0.8511, 0.457, 0.5119], ["Al", 0.2412, 0.0573, 0.7727], ["O", 0.9019, 0.4001, 0.89], ["O", 0.9625, 0.8263, 0.6343], ["Y", 0.8338, 0.8228, 0.7132], ["Al", 0.5994, 0.5938, 0.9253], ["Al", 0.5146, 0.9162, 0.7451], ["Al", 0.063, 0.9545, 0.6502], ["Al", 0.0544, 0.7348, 0.6025], ["O", 0.4164, 0.7079, 0.6413], ["O", 0.5828, 0.7289, 0.9542], ["Y", 0.59, 0.1871, 0.7464], ["O", 0.1302, 0.1766, 0.8774], ["O", 0.3822, 0.0668, 0.6365], ["Al", 0.2014, 0.2533, 0.7081], ["O", 0.426, 0.76, 0.5612], ["Y", 0.9109, 0.5158, 0.7783], ["O", 0.7517, 0.3895, 0.7909], ["Y", 0.6182, 0.6031, 0.7291], ["O", 0.6928, 0.8434, 0.8332], ["Y", 0.3316, 0.8833, 0.6036], ["Al", 0.9028, 0.3083, 0.9328], ["O", 0.1279, 0.9519, 0.5945], ["O", 0.2748, 0.7174, 0.9148], ["Al", 0.743, 0.9671, 0.8023], ["O", 0.2395, 0.1073, 0.9496], ["O", 0.4388, 0.8467, 0.7877], ["O", 0.7616, 0.753, 0.5925], ["Y", 0.6733, 0.3537, 0.6472], ["O", 0.5929, 0.0967, 0.5754], ["Y", 0.8133, 0.1868, 0.5647], ["Y", 0.3397, 0.2968, 0.8074], ["Al", 0.3867, 0.6547, 0.88], ["O", 0.8359, 0.2271, 0.647], ["O", 0.564, 0.2361, 0.9443], ["Y", 0.6726, 0.8417, 0.9051], ["O", 0.7913, 0.2235, 0.5025], ["Al", 0.7016, 0.683, 0.8294], ["O", 0.2076, 0.9073, 0.7655], ["O", 0.1806, 0.3828, 0.8403], ["Y", 0.0831, 0.2921, 0.5179], ["Y", 0.9366, 0.128, 0.7639], ["Al", 0.5401, 0.0607, 0.6252], ["O", 0.8474, 0.9319, 0.7649], ["Y", 0.8015, 0.2737, 0.8471], ["O", 0.3254, 0.0377, 0.5523], ["Al", 0.6032, 0.4282, 0.5516], ["O", 0.6199, 0.3574, 0.8617], ["Al", 0.9908, 0.2454, 0.6613], ["O", 0.0159, 0.9155, 0.7042], ["O", 0.0487, 0.9713, 0.4983], ["O", 0.3364, 0.527, 0.5745], ["O", 0.2222, 0.2744, 0.6549], ["O", 0.4322, 0.9466, 0.4784], ["O", 0.2997, 0.9714, 0.8831], ["O", 0.3648, 0.1056, 0.8012], ["Al", 0.3466, 0.4462, 0.5237], ["O", 0.2046, 0.7199, 0.712], ["O", 0.8585, 0.9661, 0.5685], ["O", 0.8603, 0.8552, 0.4635], ["O", 0.3015, 0.3483, 0.7362], ["O", 0.0179, 0.1391, 0.5564], ["O", 0.3673, 0.3571, 0.4658], ["O", 0.7963, 0.5113, 0.6264], ["Y", 0.2272, 0.3038, 0.9222], ["Al", 0.1576, 0.8668, 0.7161], ["O", 0.8105, 0.0993, 0.8186], ["Y", 0.2009, 0.4358, 0.6158], ["Y", 0.3064, 0.7122, 0.7725], ["O", 0.1909, 0.4635, 0.513], ["O", 0.5848, 0.1082, 0.8801], ["Al", 0.2782, 0.6716, 0.6669], ["O", 0.0205, 0.7927, 0.5522], ["Al", 0.1732, 0.0468, 0.9033], ["O", 0.071, 0.9426, 0.9155], ["O", 0.4648, 0.5491, 0.9065], ["O", 0.8025, 0.2006, 0.9158], ["O", 0.3786, 0.2779, 0.8766], ["O", 0.4392, 0.557, 0.495], ["O", 0.0406, 0.2509, 0.7139], ["Y", 0.4809, 0.1543, 0.5282], ["O", 0.0401, 0.714, 0.9542], ["O", 0.6174, 0.1592, 0.6598], ["O", 0.7734, 0.1528, 0.7251], ["O", 0.603, 0.0141, 0.7832], ["O", 0.7246, 0.5277, 0.9472], ["O", 0.5795, 0.5587, 0.588], ["O", 0.6223, 0.8179, 0.722], ["Al", 0.5325, 0.7997, 0.6699], ["O", 0.9592, 0.292, 0.8085], ["O", 0.297, 0.5167, 0.6694], ["O", 0.6998, 0.4691, 0.5133], ["O", 0.6082, 0.5854, 0.8016], ["Al", 0.1491, 0.6323, 0.9265], ["O", 0.8134, 0.6352, 0.736], ["O", 0.0783, 0.593, 0.8805], ["O", 0.3016, 0.6133, 0.8361], ["O", 0.3805, 0.8891, 0.9681], ["O", 0.0438, 0.2632, 0.9511], ["Y", 0.105, 0.6327, 0.5175], ["O", 0.1984, 0.7269, 0.6229], ["Y", 0.2441, 0.9829, 0.4942], ["O", 0.5446, 0.9073, 0.6312], ["O", 0.4193, 0.5915, 0.7378], ["O", 0.0148, 0.3788, 0.6352], ["Al", 0.615, 0.429, 0.8118], ["O", 0.4614, 0.8029, 0.8819], ["O", 0.5441, 0.4233, 0.6963], ["Al", 0.4376, 0.6311, 0.5917], ["Al", 0.5244, 0.261, 0.889], ["Al", 0.6983, 0.6291, 0.6166], ["Al", 0.9305, 0.468, 0.6026], ["O", 0.9133, 0.3821, 0.5568], ["Al", 0.9684, 0.8495, 0.9336], ["Al", 0.1571, 0.5407, 0.8364], ["O", 0.2545, 0.7731, 0.4885], ["Y", 0.203, 0.1426, 0.6032], ["Y", 0.4635, 0.7518, 0.497], ["O", 0.8434, 0.6196, 0.8287], ["O", 0.9082, 0.6042, 0.5145], ["Al", 0.3894, 0.4586, 0.7099], ["Y", 0.8246, 0.7686, 0.5256], ["O", 0.871, 0.3651, 0.9837], ["O", 0.9517, 0.402, 0.474], ["O", 0.0961, 0.6265, 0.4502], ["O", 0.1924, 0.4997, 0.9495], ["O", 0.6586, 0.746, 0.4864], ["O", 0.0916, 0.5724, 0.7897], ["Al", 0.0144, 0.9758, 0.5536], ["O", 0.6729, 0.3249, 0.5844], ["O", 0.2543, 0.1084, 0.7207], ["O", 0.2168, 0.934, 0.6693], ["O", 0.5141, 0.3353, 0.7862], ["O", 0.4704, 0.3503, 0.5396], ["Y", 0.4625, 0.976, 0.8371], ["O", 0.2023, 0.1719, 0.4792], ["O", 0.8542, 0.7918, 0.9053], ["O", 0.3564, 0.351, 0.9759], ["O", 0.2159, 0.2983, 0.568], ["Y", 0.8761, 0.5926, 0.894], ["Al", 0.3451, 0.8564, 0.9151], ["Al", 0.7614, 0.1099, 0.673], ["O", 0.586, 0.1328, 0.4674], ["Al", 0.8252, 0.8832, 0.6134], ["O", 0.4121, 0.8634, 0.702], ["O", 0.6385, 0.6776, 0.6633], ["O", 0.6756, 0.6536, 0.8824], ["Al", 0.0908, 0.2537, 0.8323], ["O", 0.9023, 0.8782, 0.9837], ["O", 0.4794, 0.0579, 0.7201], ["O", 0.0373, 0.58, 0.5934]]}, "definitions": "The barrier for holes is the channel's valence edge less the insulator's, and that for electrons is the insulator's conduction edge less the channel's. By our own rule, the glass's valence edge passes over one filled level for every 20 anions, which in oxides usually puts it 0.2 to 0.7 eV under the highest, and with nitrogen can put it further. Its conduction edge passes over up to as many empty levels that are spread over fewer than ten atoms.", "run_times": ["r²SCAN and HSE06 on the channel's crystal in our DFT code (8 atoms): 46 s on 16 vCPUs (Intel Xeon).", "melt, quench and vibrations of the glass with PET-MAD, 6 runs (110 atoms): 780 to 2,327 s each on 4 vCPUs (AMD EPYC, Intel Xeon).", "r²SCAN relaxation of the glass in our DFT code, 6 runs (110 atoms): 88 to 298 s each on 16 vCPUs (AMD EPYC, Intel Xeon).", "levels of the glass in our DFT code, once with HSE06 and twice with dielectric-dependent PBE0, 6 runs (110 atoms): 151 to 569 s each on 16 vCPUs (AMD EPYC).", "melt and quench of the insulator on the channel with PET-MAD, 10 runs (245 atoms): 569 to 1,278 s each on 16 vCPUs (AMD EPYC, Intel Xeon).", "r²SCAN relaxation of the stack in our DFT code, 10 runs (245 atoms): 190 to 806 s each on 16 vCPUs (AMD EPYC, Intel Xeon)."]}